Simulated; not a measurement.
{"subject": "A step of wet etching: the Ge–H bond of GeH(GeH₃)₂–H, attacked in water by HF₂⁻, with 2 further water molecules", "context": "The cluster is a free molecule that stands for one site of germanium, with no lattice to hold it. The etchant is met in buffered and dilute HF. Clusters and etchants are crossed systematically, so this needn't be a workable etch, and one step's rate isn't a film's etch rate.", "cluster_smiles": "[GeH3][GeH:1]([GeH3])[H:2]", "etchant_smiles": "[F-:3].F", "numbered_atoms": "1 is the centre, 2 leaves it, and 3 or an atom like it attacks. Protons on N, O, S and halogens are free to move, so the names are of the starting forms.", "total_charge": -1, "method": {"search": "A learned potential (OrbMol-v2), with a correction for the solvent that we fitted to DFT, searched at random for the complexes, intermediates and saddles, with protons passing directly or by way of the other molecules. It kept only paths on which the named etchant breaks the named bond, though a water may bind the centre too, and which leave the cluster's other bonds whole. So an attack by another of the molecules, on another bond or on a capping group may be faster. Most of that search ran on a quicker network that we taught to copy the potential, which then refined the lowest. All structures are closed shells, so no path by way of radicals, or of the solid's own electrons and holes, was searched.", "structures_and_vibrations": "B3LYP-D4 in PySCF, in a C-PCM continuum of water with SMD's radii (but at least 2 Å for metals), then converged the lowest candidates, followed each saddle downhill to both its ends by relaxations in short steps, and gave the vibrations, by differences of its forces. Its basis is def2-SVP on H to F, and def2-TZVP on heavier atoms without the main groups' f functions, with diffuse functions on N, chalcogens and halogens. Every structure, vibration and energy here is from DFT or beyond. ", "energies": "Final energies are single points by PySCF, in the def2-TZVPD basis with density fitting, in SMD's continuum of water at 25 °C, with SMD18's radii for Br and I and at least 2 Å for each metal. Elements past Kr have def2's scalar-relativistic core potentials, and there is no other relativity, no spin–orbit coupling and no counterpoise correction. The second continuum is C-PCM, with 1.2 times the van der Waals radii (1.32 Å for H, and at least 2.4 Å for metals) and no surface tensions. The values in a vacuum are on the same structures. There most ions with two or more negative charges don't bind their last electrons, which only the basis holds in. CCSD(T) is a composite estimate of its basis limit in a vacuum, with ωB97M-V's solvation energy added: Hartree–Fock in quadruple zeta, MP2's correlation extrapolated from triple and quadruple zeta (both by PySCF), and Psi4's DLPNO-CCSD(T) less its local MP2 in triple zeta, with its normal cut-offs, but for a tight one on pairs and looser ones on triples. The bases are jun-cc-pV(n+d)Z for H, B to F and Al to Cl, cc-pwCVnZ for the d block, and aug-cc-pwCVnZ less its highest diffuse shell for the heavier p block, with core potentials from Cu on. The d block's outer cores and the heavier p block's d shells are correlated, and other cores are frozen. On 14 small reactions of ours, the local approximation was 0.014 eV (0.6% of their mean size) from canonical CCSD(T) on average, and at most 0.04 eV (3%), and bound every complex a little too weakly.", "charges_and_bond_orders": "Charges, Wiberg's bond orders (both in intrinsic atomic orbitals) and frontier levels are ωB97M-V's in SMD. Atoms are numbered by their lines in that point's own structure, and angles are in degrees.", "free_energies": "A free energy adds to each method's energy the zero-point and thermal terms of a rigid rotor and harmonic oscillator, with Grimme's free-rotor entropy for soft modes, at 1 mol/L. Each state is the lowest arrangement that was found for it, with no symmetry number or entropy of conformers, so values are for one bond. Changes of conformer and of hydrogen bonds, the moves of protons away from an intermediate's centre or within the reactants' and products' complexes, and a metal's uptake of water are all taken to be fast.", "barriers_and_rates": "The barrier is the largest rise in free energy along the path, from the separate reactants, their complex, or any intermediate that is reached before that rise's top. B3LYP-D4, with estimated thermal terms, judges which minima off the path are so reached. But where such a minimum seemed deep enough to raise the barrier, and its way in lay within about 30 kJ/mol of that top, ωB97M-V at 25 °C settles it for all methods. Every method's barrier is along the path that is lowest by ωB97M-V, which needn't be its own lowest. Rates are Eyring's, with no tunnelling or recrossing. The continuum is that of pure water at 25 °C at every temperature, which is a rough stand-in for a hot or concentrated bath, and its own entropy is counted in the energy. Bringing molecules together costs a gas's entropy here, so a barrier from the separate reactants probably grows too fast with temperature, by roughly 15 kJ/mol in 100 K, and these rates give no reliable activation energy."}, "known_errors": "These calculations missed their check against measurements, in every method. On 31 measured rates of molecules in water, ωB97M-V's barriers are 13 kJ/mol (17%) off on average, which is over a hundredfold in rate. It orders 49 of 53 clearly different pairs of molecules' rates rightly, but its differences are about as far off as the measured ones are large. Against 19 etch rates of Si, Ge and their compounds, each taken as one site's barrier, it's 27 kJ/mol (30%) off, and orders only 16 of 21 clear pairs rightly, so it doesn't predict selectivities. Its 22 activation energies are 30 kJ/mol (51%) too low on average. No molecule tested an oxidation, fluoride's attack on Si, or any bond of Si or Ge but Si–O, and nothing tested HfO₂, ZrO₂, a low-k film or any III–V compound but AlN. For bonds of Ge, ωB97M-V rightly makes SiGe slower than Si in TMAH, but with a barrier 40 kJ/mol (46%) too high. That of Ge in H₂O₂ is 57 (83%) too high, which wrongly makes it slower than Si there, though it really etches far faster. In our own tests, three new searches in place of the one, with an earlier and less thorough way of following them up, moved 102 barriers by 4 kJ/mol (6%) on average, 13 of them by over 10, and by at most 26. Converging and vibrating the structures again in a triple-zeta basis on every atom moved 21 smaller cases' barriers by 1.2 kJ/mol (1.4%) on average, and by at most 4. The forces leave out the grid's response. Adding it, on a finer grid, moved 34 structures' free energies by 0.3 kJ/mol on average (0.4% of a typical barrier), and by at most 3.", "separate_reactants": {"about": "The zero of every level is the cluster alone at 1 mol/L, and the etchant together with its waters at 1 mol/L, each in the continuum. The etchant's waters are arranged as in a further search, for forms with fewer hydrogen bonds, whose softer vibrations lower the free energy. ", "cluster": {"centre": "Ge2", "centre's_charge": 0.15, "centre's_neighbours": [{"atoms": "Ge2–H7", "group": "H, which leaves", "length_ang": 1.546, "bond_order": 0.97, "charge": -0.08}, {"atoms": "Ge2–Ge1", "group": "GeH₃", "length_ang": 2.437, "bond_order": 0.99, "charge": 0.28, "angle_from_the_leaving_atom": 110}, {"atoms": "Ge2–Ge3", "group": "GeH₃", "length_ang": 2.437, "bond_order": 0.99, "charge": 0.28, "angle_from_the_leaving_atom": 110}, {"atoms": "Ge2–H8", "group": "H", "length_ang": 1.546, "bond_order": 0.97, "charge": -0.08, "angle_from_the_leaving_atom": 107}], "highest_filled_eV": -9.348, "lowest_empty_eV": 1.337}, "etchant_with_its_waters": {"molecules": "HF₂⁻ + 2 H₂O", "highest_filled_eV": -11.267, "imaginary_modes_counted_as_real_per_cm": ["16i", "4i"]}}, "mechanism": "direct: no adduct of the new group was found to lie on the path", "lowest_path_found": [{"point": "the reactants' complex", "molecules": "Ge₃H₈ + HF₂⁻ + 2 H₂O", "free_energy_at_25_C_kJ_per_mol": {"ωB97M-V": 38.5, "PBE0-D3(BJ)": 38.8, "r²SCAN-D4": 35.1, "LC-ωPBE-D3(BJ)": 39.9, "ωB97M-V in C-PCM": 46.8}, "energy_without_thermal_terms_by_ωB97M-V_kJ_per_mol": -24.1, "centre": "Ge2", "centre's_charge": 0.14, "centre's_neighbours": [{"atoms": "Ge2–H4", "group": "H, which leaves", "length_ang": 1.542, "bond_order": 0.97, "charge": -0.08}, {"atoms": "Ge2–Ge1", "group": "GeH₃", "length_ang": 2.436, "bond_order": 1.0, "charge": 0.27, "angle_from_the_leaving_atom": 110}, {"atoms": "Ge2–Ge3", "group": "GeH₃", "length_ang": 2.435, "bond_order": 1.0, "charge": 0.27, "angle_from_the_leaving_atom": 110}, {"atoms": "Ge2–H12", "group": "H", "length_ang": 1.547, "bond_order": 0.97, "charge": -0.08, "angle_from_the_leaving_atom": 107}]}, {"point": "saddle 1", "what": "Between the two ends of its descents, Ge2–F5 forms, Ge2–H4 breaks and H16 moves from F6 to H4.", "unstable_mode_per_cm": "487i", "that_mode_mostly_changes": ["F6–H16", "H4–H16", "Ge2–H4"], "free_energy_at_25_C_kJ_per_mol": {"ωB97M-V": 142.5, "PBE0-D3(BJ)": 141.1, "r²SCAN-D4": 128.5, "LC-ωPBE-D3(BJ)": 149.2, "ωB97M-V in C-PCM": 151.2}, "energy_without_thermal_terms_by_ωB97M-V_kJ_per_mol": 87.1, "centre": "Ge2", "centre's_charge": 0.45, "centre's_neighbours": [{"atoms": "Ge2–H4", "group": "H₂, which leaves", "length_ang": 1.935, "bond_order": 0.35, "charge": -0.25}, {"atoms": "Ge2–Ge1", "group": "GeH₃", "length_ang": 2.436, "bond_order": 0.97, "charge": 0.28, "angle_from_the_leaving_atom": 91}, {"atoms": "Ge2–Ge3", "group": "GeH₃", "length_ang": 2.437, "bond_order": 0.97, "charge": 0.28, "angle_from_the_leaving_atom": 92}, {"atoms": "Ge2–F5", "group": "F", "length_ang": 2.006, "bond_order": 0.34, "charge": -0.66, "hydrogen_bonds_accepted": 1, "angle_from_the_leaving_atom": 174}, {"atoms": "Ge2–H12", "group": "H", "length_ang": 1.541, "bond_order": 0.94, "charge": -0.08, "angle_from_the_leaving_atom": 83}], "other_changing_bonds": [{"atoms": "H4–H16", "length_ang": 0.984, "bond_order": 0.46}, {"atoms": "F6–H16", "length_ang": 1.187, "bond_order": 0.36}]}, {"point": "the products' complex", "molecules": "Ge₃H₇F₂⁻ + H₂ + 2 H₂O", "free_energy_at_25_C_kJ_per_mol": {"ωB97M-V": 25.4, "PBE0-D3(BJ)": 43.3, "r²SCAN-D4": 26.9, "LC-ωPBE-D3(BJ)": 36.8, "ωB97M-V in C-PCM": 28.2}, "energy_without_thermal_terms_by_ωB97M-V_kJ_per_mol": -14.8, "centre": "Ge2", "centre's_charge": 0.64, "centre's_neighbours": [{"atoms": "Ge2–H4", "group": "H₂, which leaves", "length_ang": 3.721, "bond_order": 0, "charge": 0.0}, {"atoms": "Ge2–Ge1", "group": "GeH₃", "length_ang": 2.436, "bond_order": 0.96, "charge": 0.26}, {"atoms": "Ge2–Ge3", "group": "GeH₃", "length_ang": 2.432, "bond_order": 0.96, "charge": 0.26}, {"atoms": "Ge2–F5", "group": "F", "length_ang": 1.918, "bond_order": 0.44, "charge": -0.69, "hydrogen_bonds_accepted": 0}, {"atoms": "Ge2–F6", "group": "F", "length_ang": 2.205, "bond_order": 0.23, "charge": -0.66, "hydrogen_bonds_accepted": 2}, {"atoms": "Ge2–H12", "group": "H", "length_ang": 1.54, "bond_order": 0.93, "charge": -0.1}], "imaginary_modes_counted_as_real_per_cm": ["48i"]}], "barrier": {"at_25_C_kJ_per_mol": {"ωB97M-V": 142.5, "PBE0-D3(BJ)": 141.1, "r²SCAN-D4": 128.5, "LC-ωPBE-D3(BJ)": 149.2, "ωB97M-V in C-PCM": 151.2}, "range_over_the_methods_kJ_per_mol": 22.7, "that_range_as_percent_of_ωB97M-V's_barrier": 16, "by_ωB97M-V_it_runs": "from the separate reactants to saddle 1", "its_parts_by_ωB97M-V_kJ_per_mol": {"energy_in_a_vacuum": 48.8, "the_continuum": 38.3, "zero_point_energy": -0.6, "thermal_enthalpy": 1.1, "minus_T_times_entropy": 54.8}, "the_same_rise_by_the_structures'_B3LYP-D4_kJ_per_mol": 144.5}, "rates": [{"celsius": 25, "barrier_by_ωB97M-V_kJ_per_mol": 142.5, "log10_of_the_rate_per_second_with_1_mol_per_L_of_etchant": {"ωB97M-V": -12.2, "PBE0-D3(BJ)": -11.9, "r²SCAN-D4": -9.7, "LC-ωPBE-D3(BJ)": -13.3, "ωB97M-V in C-PCM": -13.7}, "log10_of_the_dilute_rate_constant_from_the_separate_reactants_by_ωB97M-V_L_per_mol_s": -12.2}, {"celsius": 80, "barrier_by_ωB97M-V_kJ_per_mol": 152.7, "log10_of_the_rate_per_second_with_1_mol_per_L_of_etchant": {"ωB97M-V": -9.7, "PBE0-D3(BJ)": -9.5, "r²SCAN-D4": -7.6, "LC-ωPBE-D3(BJ)": -10.7, "ωB97M-V in C-PCM": -11.0}}], "net_reaction": {"about": "That bond's reaction with the neutral reagent, between separate molecules in the continuum with no explicit water, each at 1 mol/L but for water, which is pure. Against eight measured equilibria, ωB97M-V's net reactions are 28 kJ/mol (109%) too favourable for the four in which HF replaces a borate's OH, and 6 (47%) off on average for the rest. Against the NBS tables (Wagman et al., J. Phys. Chem. Ref. Data 11, Suppl. 2, 1982), ωB97M-V in SMD hydrates a lone HF 14 kJ/mol (43%) too weakly, and a water 4 kJ/mol (16%) too strongly, which by itself makes the side with HF too high.", "smiles": "F + [GeH3][GeH2][GeH3] >> [F][GeH]([GeH3])[GeH3] + [H][H]", "free_energy_at_25_C_kJ_per_mol": {"ωB97M-V": -27.2, "PBE0-D3(BJ)": -18.7, "r²SCAN-D4": -31.8, "LC-ωPBE-D3(BJ)": -21.8, "CCSD(T)": -19.0, "ωB97M-V in C-PCM": -24.4}, "energy_without_thermal_terms_by_ωB97M-V_kJ_per_mol": -21.5}, "other_saddles_or_held_points": {"about": "These are the structures' own B3LYP-D4 energies, with no thermal terms, above the reactants' complex. None is on the paths above.", "list": [{"between": ["the products' complex", "an adduct"], "is_a_saddle": true, "energy_kJ_per_mol": 113.9, "changing_bonds_ang": ["Ge–H 1.96", "Ge–F 1.95", "H–H 1.06", "F–H 1.11"]}, {"between": ["the reactants' complex", "an adduct"], "is_a_saddle": false, "energy_kJ_per_mol": 126.9, "changing_bonds_ang": ["Ge–F 3.37"]}]}, "starts_in_the_search": 10485, "series": ["Ge–H, with H or GeH₃ on the centre, in which what changes is the number of GeH₃ groups on the centre", "MH–H with two M′H₃ groups, in which what changes is the elements M and M′", "GeH(GeH₃)₂–H with each etchant"], "structures_ang": {"the separate cluster": ["Ge 0.078 -1.775 1.013", "Ge -0.942 0.286 0.205", "Ge 0.616 1.564 -1.163", "H 1.325 -1.458 1.865", "H -0.905 -2.591 1.881", "H 0.518 -2.656 -0.175", "H -2.202 -0.053 -0.624", "H -1.400 1.145 1.406", "H -0.028 2.865 -1.689", "H 1.074 0.728 -2.376", "H 1.867 1.945 -0.344"], "the reactants' complex": ["Ge 1.219 2.393 0.235", "Ge 0.761 0.386 1.536", "Ge -1.610 0.207 2.065", "H 1.234 -0.863 0.765", "F 1.499 -2.723 -1.636", "F 1.375 -0.599 -2.474", "O -1.153 -0.037 -1.843", "O -1.093 -2.614 -0.670", "H 0.241 2.517 -0.950", "H 2.658 2.389 -0.326", "H 1.054 3.648 1.119", "H 1.568 0.444 2.854", "H -2.476 0.458 0.814", "H -1.964 -1.186 2.628", "H -1.993 1.263 3.125", "H 1.460 -1.683 -2.050", "H -0.202 -0.147 -2.089", "H -1.153 0.636 -1.145", "H -0.167 -2.781 -0.945", "H -1.257 -1.709 -1.013"], "saddle 1": ["Ge 1.048 1.331 1.372", "Ge -0.664 1.232 -0.357", "Ge -1.380 -0.869 -1.362", "H 0.653 1.509 -1.747", "F -2.118 1.106 1.020", "F 2.330 0.165 -2.049", "O -1.975 -1.089 2.520", "O 2.130 -1.979 -0.452", "H 0.564 2.228 2.531", "H 1.290 -0.086 1.935", "H 2.385 1.881 0.838", "H -1.253 2.550 -0.895", "H -1.188 -2.016 -0.349", "H -0.598 -1.205 -2.646", "H -2.884 -0.784 -1.704", "H 1.407 0.888 -1.868", "H -1.636 -1.757 1.906", "H -2.035 -0.271 1.970", "H 2.199 -1.181 -1.027", "H 1.725 -1.652 0.365"], "the products' complex": ["Ge 0.257 -1.826 -0.475", "Ge -0.586 -0.237 1.168", "Ge 0.665 1.777 1.709", "H 3.118 -0.592 1.105", "F -0.086 -1.248 2.719", "F -1.250 0.941 -0.574", "O -3.189 -0.314 -1.833", "O 0.487 1.535 -2.456", "H 1.372 -1.180 -1.323", "H -0.866 -2.278 -1.435", "H 0.842 -3.080 0.209", "H -2.087 -0.282 1.510", "H -0.280 2.994 1.811", "H 1.700 2.069 0.604", "H 1.420 1.637 3.050", "H 2.843 -0.970 1.704", "H -2.461 0.166 -1.360", "H -2.842 -1.212 -1.944", "H 1.104 0.788 -2.452", "H -0.160 1.314 -1.738"]}, "run_times": ["search by a learned potential (OrbMol-v2) plus a model of solvation, 4 runs (9 to 20 atoms): 69 to 958 s each on 16 vCPUs (AMD EPYC).", "convergence of saddles, with the descents to their ends, by B3LYP-D4 in C-PCM water, in PySCF, 3 runs (20 atoms): 262 to 727 s each on 8 vCPUs (AMD EPYC, Intel Xeon).", "relaxation of the lowest candidates by B3LYP-D4 in C-PCM water, in PySCF, 2 runs (20 atoms): 279 to 334 s each on 8 vCPUs (AMD EPYC, Intel Xeon).", "vibrations by B3LYP-D4 in C-PCM water, in PySCF, 3 runs (20 atoms): 369 to 727 s each on 16 vCPUs (AMD EPYC, Intel Xeon).", "def2-TZVPD single points in PySCF, in four functionals in SMD water, and in ωB97M-V also in C-PCM and a vacuum, 10 runs (2 to 20 atoms): 5 to 454 s each on 4 vCPUs (AMD EPYC, Intel Xeon).", "relaxation of the lowest candidates by B3LYP-D4 in C-PCM water, in PySCF, 5 runs (2 to 11 atoms): 12 to 118 s each on 4 vCPUs (AMD EPYC).", "vibrations by B3LYP-D4 in C-PCM water, in PySCF, 5 runs (2 to 11 atoms): 4 to 311 s each on 4 vCPUs (AMD EPYC).", "search by a learned potential (OrbMol-v2) plus a model of solvation, 2 runs (2 atoms): 11 to 13 s each on 4 vCPUs (AMD EPYC)."]}